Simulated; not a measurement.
{"formula": "Cs2PuI4Cl2", "space_group": "C2/m", "property": "magnetic ground state among collinear orders", "method": {"name": "r²SCAN+U (U = 1 eV on Pu)", "program": "dft", "known_error": "Our tests don't give its error for the magnetic order of a compound of Np or Pu, and it can choose the wrong order, or give one to a crystal that really has none."}, "notes": ["The moments are spins alone, and a site's is that within a sphere whose radius is about 0.4 of its atom's shortest bond.", "The values with spin–orbit coupling rest on a further run, with no atom moved and the spins started along c. All the others leave it out. A small change in an actinide's spin doesn't show that the coupling matters little.", "The moments on plutonium are the spins alone, without the orbital moment, which opposes the spin and is usually as large or larger. The real moments on plutonium, and their order, may be quite different, or they may vanish."], "caution": "Some of these results are doubtful; see the notes after them.", "structure": {"cell": {"a": 13.651, "b": 8.326, "c": 6.934, "beta": 99.04}, "sites": [["Cs", "4i", 0.3394, 0, 0.7019], ["Pu", "2a", 0, 0, 0], ["I", "8j", 0.1006, 0.2532, 0.7894], ["Cl", "4i", 0.1465, 0, 0.286]], "relaxed_in": "r²SCAN+U (U = 1 eV on Pu)", "starting_structure": "a calculated one from the Alexandria database"}, "values": {"magnetic_order": "antiferromagnetic", "kind_of_order_is_decided_in_this_method": true, "net_moment_μB_per_formula_unit": 0.0, "site_moments_μB": {"Pu": [4.05, -4.05], "I": [0.05, -0.05], "Cl": [0.03, -0.03]}, "with_spin_orbit": {"sizes_of_spin_moments_μB": {"Pu": 3.84}}, "without_it_on_the_same_k_points": {"sizes_of_spin_moments_μB": {"Pu": 4.05}}, "list_of_orders": [{"order": "the ground state's order (spins opposed in none of the Pu–Pu pairs at 6.93 Å and half at 8.00 Å)", "energy_meV_per_magnetic_atom": -5.5}, {"order": "spins opposed in all of the Pu–Pu pairs at 6.93 Å and half at 8.00 Å", "energy_meV_per_magnetic_atom": -5.4}, {"order": "spins opposed in none of the Pu–Pu pairs at 6.93 Å and all at 8.00 Å", "energy_meV_per_magnetic_atom": -0.7}, {"order": "spins opposed in all of the Pu–Pu pairs at 6.93 Å and all at 8.00 Å", "energy_meV_per_magnetic_atom": -0.5}, {"order": "parallel spins", "energy_meV_per_magnetic_atom": 0}]}, "ground_state": {"method": "r²SCAN+U", "program": "dft", "energy_above_hull_meV_per_atom": 43}, "notes_on_the_results": {"notes": ["By their coarse meshes of k-points, the list's energies can be several meV off.", "Spins are parallel out to 6.93 Å, and opposed in half of the Pu–Pu pairs at 8.00 Å and in all at 8.33 Å. The spins form alternating (110) layers, 7.1 Å apart. With its spins parallel, the net moment is 4.00 μB per formula unit, which counts the spin outside the spheres too.", "This is the lowest state found from six collinear starts. The list's distances and energies, per Pu, are from rougher runs with fewer k-points, on the structure relaxed from parallel spins. With the full k-points, and relaxed only where that promised a gain, this state lies 5.6 meV per Pu below parallel spins. Relaxing this order promised next to no gain, so its structure is the one to which the parallel start relaxed. The list leaves out further states, from +0.2 up.", "The electrons with a U may settle in several states, and this is the lowest that a search found in this cell. A run that starts from free atoms' orbitals, with high parallel spins, ends instead in another insulating state. That lies 4 meV per atom above the lowest state that a search of the orbitals finds, with both on a starting guess that a learned potential had relaxed and DFT hadn't."]}}